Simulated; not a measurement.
{"formula": "CaNi2As2", "space_group": "P-3m1", "property": "orbital make-up of the electronic states", "method": {"name": "r²SCAN, with Löwdin's projections of the states", "program": "our DFT code", "known_error": "In our tests on 61 crystals, our DFT code and VASP agreed within 0.05 eV on a centre and 1 point on a share nine times in ten, but another choice of orbitals often changes a share by 10 to 60% of itself, and typically moves a centre by 0.1 eV, or by 0.3 for an early metal's d and 0.7 for a metal's p."}, "notes": ["Our DFT code projects the states on free atoms' orbitals, made orthogonal by Löwdin's method, and our own script averages over energy, so counts and shares are approximate.", "A shell's centre is the mean energy of the middle 80% of its filled states, over all its element's atoms, and its marks are the means around their 10% and 90% points. Its count includes its share of the bonds, so a formally empty shell has one too.", "Energies are from the Fermi level, and states are counted down to −12 eV, or −17 for As 4s and As 4p. A shell may have gaps between its marks, so its centre is a mean and needn't be a level. Weight in a distant band can pull a mark far out, and the centre too.", "Densities of states are of both spins, and are converged to about 5%, except beside narrow peaks and in dips. Those at the Fermi level are averaged over about 0.1 eV, so beside a steep edge they take in its tail.", "The rest of the states lies in shells that aren't named, such as most elements' outer s, or in no orbital, as between the atoms. Most metals' empty p shells aren't projected on, so their neighbours' counts and shares take in part of that weight.", "The empty d shell of Ca is projected on for the shares, and not for the counts.", "The d shell of Ca is wide enough to take in part of the neighbours' states, so its weight at the Fermi level can be too high."], "caution": "The crystal's structure or ground state is in some doubt; see the notes after the results.", "values": {"filled_shells": {"Ni 3d": {"electrons_per_atom": 8.9, "centre_eV": -2.23, "lower_mark_eV": -3.9, "upper_mark_eV": -0.9}, "As 4s": {"electrons_per_atom": 1.7, "centre_eV": -11.68, "lower_mark_eV": -12.5, "upper_mark_eV": -8.4}, "As 4p": {"electrons_per_atom": 4.1, "centre_eV": -3.79, "lower_mark_eV": -5.4, "upper_mark_eV": -1.0}}, "states_at_the_fermi_level_per_eV_per_atom": 0.58, "mean_states_per_eV_per_atom_in_ranges_from_the_fermi_level": {"−1.5 to 0 eV": 0.73, "−0.3 to 0 eV": 0.55, "0 to 0.3 eV": 0.62, "0 to 1.5 eV": 0.51}, "shares_at_the_fermi_level_percent": {"Ni 3d": 49, "As 4p": 34, "Ca 3d": 10, "As 4s": 2, "the rest": 6}, "states_at_the_fermi_level_per_eV_per_atom_of_its_element": {"Ca 3d": 0.29, "Ni 3d": 0.71, "As 4s": 0.026, "As 4p": 0.49}}, "structure": {"cell": {"a": 3.926, "c": 6.693}, "sites": [["Ca", "1a", 0, 0, 0], ["Ni", "2d", "1/3", "2/3", 0.3728], ["As", "2d", "1/3", "2/3", 0.7139]], "relaxed_in": "r²SCAN", "starting_structure": "a calculated one from the Alexandria database"}, "ground_state": {"method": "r²SCAN", "program": "our DFT code", "energy_above_hull_meV_per_atom": 53, "magnetic_order": "none"}, "notes_on_the_results": {"notes": ["Within 1.5 eV of the Fermi level the density of states, per eV and atom and averaged over about 0.1 eV, is highest (1.05) at −1.05 eV. It stays above half of that from −2.73 to −0.48 eV, which reaches beyond those 1.5 eV. Within 1.5 eV of the Fermi level it is lowest (0.13) at the upper end of that range.", "The remaining notes are on the crystal's structure and ground state.", "The crystal lies 53 meV per atom above another structure of this formula, one from the Materials Project in space group I4/mmm."]}, "run_times": {"this_property": ["Our DFT code, r²SCAN single point with density of states, 2 runs (5 atoms, 726 k-points, 3,610-point k-mesh for the density of states): 64 to 65 s each on 4 vCPUs (Intel Xeon).", "Of these, the runs added for the analysis of the shells (methods run: r²SCAN) used 4.3 vCPU-minutes.", "Of these, the runs added for the analysis of the Fermi level (methods run: r²SCAN) used 4.3 vCPU-minutes.", "A calculation may also rest on runs that weren't added for it."]}}